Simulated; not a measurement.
{"material": "amorphous P₀.₉Er₀.₁O₂.₄ on Si", "family": "amorphous insulators on silicon, germanium and other cubic channels", "design": {"channel": "Si", "host": "P", "guest": "Er", "share": 0.1, "nitrogen": 0}, "what": "one periodic stack of amorphous P₀.₉Er₀.₁O₂.₄ and Si(001), with two interfaces", "formula": "Er4O102P32Si88", "method": "A stack is periodic, with two abrupt interfaces on Si(001), and has no native oxide, interlayer, hydrogen or fixed charge. The insulator has just enough extra anions to take the electrons of the faces' cut bonds. The insulator was melted and quenched between the faces by the learned potential PET-MAD, with every mass set to 25 u, under restraints that keep the channel whole, its back bonds free of anions, the anions apart and the film unpolarised. Then r²SCAN relaxed it for up to about eight steps at one k-point, with the channel's inner planes held, and lined up the two sides by the potentials at their atoms. The insulator's edges are medians over 6 cells of the glass alone, which PET-MAD quenched and r²SCAN relaxed. They are from PBE0 with 1/ε∞ of exact exchange, in one snapshot of PET-MAD's zero-point and 300 K vibrations. The channel's edges are HSE06's at r²SCAN's lattice, with the valence edge raised as spin–orbit coupling raises r²SCAN's. The code is our DFT code, but for the channel's lattice and spin–orbit shift and the glass's ε∞, which are VASP's.", "check_against_measurements": {"summary": "This method failed its check, against internal photoemission from one group on 12 channels and photoemission from seven groups on silicon. Between channels, a change in the insulator's conduction edge over the channel's valence edge was 0.68 eV off (root mean square), where 0.5 was allowed and predicting no change gives 0.70. A change of insulator was 0.69 eV off for electrons, against 0.64, and 0.87 for holes, against 0.92. Without silica, both were about twice as far off as predicting no change. Against internal photoemission, the conduction edges of insulators other than silica lay 0.5 eV too low on silicon, on average, and 0.5 eV too high on germanium. Barriers for holes were 0.7 eV too high on average, and Al₂O₃'s and HfO₂'s on silicon 0.9 to 2.3 eV too high. Nine of the alloy channels weren't compared, SiGe among them. The channel's gap, which the barrier for electrons subtracts, is unchecked, as are the density, the permittivity and the bonds.", "properties": {}}, "known_limit": "Where our DFT code holds a lanthanide's 4f shell in the core, it uses pslibrary's PAW files with an added f projector. That projector was set by agreement with VASP, so a repeat in VASP isn't wholly independent.", "caveats": ["The potential feels no long-range field, and it sets where the ions near the interface end up, and so the interface's dipole. Melting eight pairs again in r²SCAN moved their mean barriers by up to 0.7 eV, and the standard errors leave that out.", "A stack has a gap if r²SCAN gives it over 0.3 eV at its one k-point. The others are averaged in, and the mean is unsound if they are the majority.", "The learned potential treated Er as Y. DFT has Er with its 4f shell in the core, so the edges leave out any 4f levels.", "By our own rule, a cell is partly crystallised if its cations' strongest Bragg peak is over half a perfect crystal's. Glassy ones have 0.15 to 0.4 of it, and some lie between.", "The hybrid's gaps of these glasses can miss those of real films by about 2 eV either way. Silica's is 9.9 eV against a measured 8.9 (Afanas'ev and Stesmans, 2000)."], "this_stack": {"electron_barrier_ev": 4.965, "hole_barrier_ev": 3.045, "r2scan_gap_at_one_k_point_ev": 1.025}, "mean_of_all_stacks": {"electron_barrier_ev": null, "hole_barrier_ev": null, "percent_with_a_gap": 20.0}, "partly_crystallised": false, "strongest_bragg_peak_of_the_cations": 0.249, "mean_atom_of_the_channel_faces": {"bonds_to_insulator_anions": 2.188, "bonds_to_insulator_cations": 0.0, "bonds_along_the_face": 0.0, "share_with_under_four_bonds": 0.0}, "largest_force_left_ev_angstrom": 0.095, "quench_ps": 14.1, "structure_from_learned_potential": {"lattice_angstrom": [[10.88, 0.0, 0.0], [0.0, 10.88, 0.0], [0.0, 0.0, 34.737]], "sites_fractional": [["Si", 0.9063, 0.9927, 0.4069], ["Si", 0.2519, 0.3641, 0.4193], ["Si", 0.9564, 0.4889, 0.3909], ["Si", 0.2596, 0.7735, 0.3908], ["Si", 0.4101, 0.0056, 0.4106], ["Si", 0.7617, 0.282, 0.3868], ["Si", 0.4909, 0.4782, 0.3913], ["Si", 0.7389, 0.7824, 0.3874], ["Si", 0.1246, 0.382, 0.3604], ["Si", 0.4281, 0.0662, 0.3475], ["Si", 0.1131, 0.8885, 0.3566], ["Si", 0.3754, 0.6263, 0.3554], ["Si", 0.6214, 0.3797, 0.3485], ["Si", 0.8729, 0.1268, 0.3547], ["Si", 0.602, 0.9023, 0.3465], ["Si", 0.8564, 0.6337, 0.3515], ["Si", 0.0083, 0.2491, 0.3171], ["Si", 0.2486, 0.9921, 0.3145], ["Si", 0.0022, 0.7531, 0.3153], ["Si", 0.2492, 0.5005, 0.316], ["Si", 0.5004, 0.2431, 0.3138], ["Si", 0.7526, 0.0052, 0.3119], ["Si", 0.4979, 0.7476, 0.313], ["Si", 0.748, 0.5027, 0.3111], ["Si", 0.125, 0.125, 0.2741], ["Si", 0.375, 0.375, 0.2741], ["Si", 0.125, 0.625, 0.2741], ["Si", 0.375, 0.875, 0.2741], ["Si", 0.625, 0.125, 0.2741], ["Si", 0.875, 0.375, 0.2741], ["Si", 0.625, 0.625, 0.2741], ["Si", 0.875, 0.875, 0.2741], ["Si", 0.0, 0.0, 0.2349], ["Si", 0.25, 0.25, 0.2349], ["Si", 0.0, 0.5, 0.2349], ["Si", 0.25, 0.75, 0.2349], ["Si", 0.5, 0.0, 0.2349], ["Si", 0.75, 0.25, 0.2349], ["Si", 0.5, 0.5, 0.2349], ["Si", 0.75, 0.75, 0.2349], ["Si", 0.125, 0.375, 0.1958], ["Si", 0.375, 0.125, 0.1958], ["Si", 0.125, 0.875, 0.1958], ["Si", 0.375, 0.625, 0.1958], ["Si", 0.625, 0.375, 0.1958], ["Si", 0.875, 0.125, 0.1958], ["Si", 0.625, 0.875, 0.1958], ["Si", 0.875, 0.625, 0.1958], ["Si", 0.0, 0.25, 0.1566], ["Si", 0.25, 0.0, 0.1566], ["Si", 0.0, 0.75, 0.1566], ["Si", 0.25, 0.5, 0.1566], ["Si", 0.5, 0.25, 0.1566], ["Si", 0.75, 0.0, 0.1566], ["Si", 0.5, 0.75, 0.1566], ["Si", 0.75, 0.5, 0.1566], ["Si", 0.125, 0.125, 0.1174], ["Si", 0.375, 0.375, 0.1174], ["Si", 0.125, 0.625, 0.1174], ["Si", 0.375, 0.875, 0.1174], ["Si", 0.625, 0.125, 0.1174], ["Si", 0.875, 0.375, 0.1174], ["Si", 0.625, 0.625, 0.1174], ["Si", 0.875, 0.875, 0.1174], ["Si", 0.9994, 0.003, 0.0779], ["Si", 0.2535, 0.2473, 0.0818], ["Si", 0.9997, 0.5015, 0.0784], ["Si", 0.2488, 0.7502, 0.0766], ["Si", 0.501, 0.9991, 0.0789], ["Si", 0.7518, 0.2509, 0.077], ["Si", 0.4966, 0.5028, 0.0782], ["Si", 0.752, 0.7492, 0.0787], ["Si", 0.1331, 0.373, 0.0447], ["Si", 0.3765, 0.1277, 0.0425], ["Si", 0.1238, 0.8787, 0.0381], ["Si", 0.3721, 0.6235, 0.0363], ["Si", 0.6244, 0.3793, 0.04], ["Si", 0.8818, 0.1319, 0.0366], ["Si", 0.6286, 0.8781, 0.0404], ["Si", 0.8764, 0.6251, 0.0385], ["Si", 0.0397, 0.2391, 0.0022], ["Si", 0.2363, 0.0275, 0.003], ["Si", 0.9731, 0.7755, 0.0011], ["Si", 0.2689, 0.4639, 0.0016], ["Si", 0.4816, 0.2685, 0.0038], ["Si", 0.7715, 0.9844, 0.0016], ["Si", 0.5276, 0.7304, 0.003], ["Si", 0.7278, 0.5232, 0.0019], ["P", 0.841, 0.3798, 0.7024], ["O", 0.7581, 0.2663, 0.7178], ["O", 0.4789, 0.7966, 0.9616], ["O", 0.563, 0.8337, 0.6388], ["O", 0.4171, 0.9251, 0.5541], ["P", 0.5756, 0.6504, 0.4498], ["O", 0.7139, 0.0414, 0.9618], ["O", 0.393, 0.7396, 0.5958], ["P", 0.6547, 0.5099, 0.7427], ["O", 0.1813, 0.4885, 0.9637], ["P", 0.6135, 0.2657, 0.7108], ["O", 0.6187, 0.7134, 0.7993], ["P", 0.3613, 0.8569, 0.947], ["O", 0.181, 0.671, 0.6502], ["O", 0.3853, 0.0552, 0.7429], ["O", 0.9713, 0.3536, 0.7191], ["O", 0.157, 0.3164, 0.7564], ["O", 0.0316, 0.7205, 0.9592], ["O", 0.6693, 0.2247, 0.4216], ["O", 0.8609, 0.38, 0.4061], ["P", 0.131, 0.5999, 0.4503], ["O", 0.6535, 0.6872, 0.5576], ["Er", 0.0314, 0.7294, 0.5431], ["P", 0.7234, 0.395, 0.9286], ["O", 0.9405, 0.3572, 0.5965], ["O", 0.933, 0.0604, 0.5082], ["O", 0.8617, 0.6484, 0.8958], ["O", 0.6577, 0.6287, 0.4878], ["O", 0.4555, 0.7903, 0.755], ["O", 0.221, 0.8975, 0.7642], ["O", 0.5934, 0.4237, 0.9268], ["O", 0.5449, 0.1901, 0.969], ["O", 0.7463, 0.2514, 0.9386], ["O", 0.2333, 0.2631, 0.4545], ["O", 0.7914, 0.4868, 0.731], ["P", 0.6624, 0.1018, 0.4442], ["O", 0.2213, 0.3064, 0.8276], ["O", 0.4068, 0.6697, 0.6635], ["P", 0.2737, 0.7177, 0.6811], ["O", 0.1536, 0.0897, 0.4928], ["O", 0.5851, 0.2335, 0.555], ["O", 0.5742, 0.192, 0.7478], ["O", 0.1958, 0.9897, 0.8675], ["O", 0.5993, 0.5604, 0.8546], ["O", 0.4307, 0.5775, 0.8014], ["O", 0.9107, 0.1486, 0.5742], ["P", 0.1195, 0.8097, 0.9379], ["O", 0.339, 0.9769, 0.9694], ["O", 0.7567, 0.0022, 0.5537], ["O", 0.2217, 0.4917, 0.4424], ["O", 0.062, 0.1764, 0.6271], ["P", 0.2378, 0.2538, 0.7899], ["O", 0.5788, 0.4084, 0.7208], ["O", 0.6822, 0.8599, 0.7451], ["O", 0.5698, 0.6075, 0.6185], ["O", 0.3718, 0.863, 0.4066], ["O", 0.9468, 0.256, 0.7867], ["P", 0.5613, 0.5879, 0.8155], ["O", 0.364, 0.8717, 0.9039], ["O", 0.3768, 0.3665, 0.99], ["O", 0.1783, 0.3171, 0.9125], ["O", 0.6116, 0.6353, 0.7302], ["P", 0.0294, 0.7068, 0.6463], ["O", 0.0122, 0.3272, 0.9646], ["O", 0.1129, 0.6212, 0.4916], ["O", 0.5431, 0.0292, 0.4331], ["O", 0.5743, 0.4673, 0.5616], ["O", 0.0636, 0.8734, 0.4907], ["P", 0.2403, 0.0227, 0.7491], ["P", 0.2756, 0.1406, 0.4738], ["Er", 0.148, 0.995, 0.6538], ["O", 0.5818, 0.524, 0.428], ["Er", 0.5637, 0.0387, 0.5352], ["O", 0.2525, 0.7683, 0.9582], ["O", 0.5628, 0.2266, 0.6745], ["O", 0.451, 0.6911, 0.4579], ["P", 0.3178, 0.8566, 0.5757], ["O", 0.8667, 0.8486, 0.4031], ["O", 0.8164, 0.4148, 0.8944], ["P", 0.9112, 0.5281, 0.8868], ["O", 0.961, 0.6303, 0.6737], ["O", 0.6593, 0.1255, 0.4861], ["O", 0.7798, 0.3566, 0.5448], ["O", 0.7909, 0.4614, 0.9635], ["O", 0.4928, 0.0917, 0.8084], ["O", 0.0111, 0.6858, 0.6033], ["O", 0.6406, 0.4885, 0.7858], ["O", 0.7742, 0.0263, 0.4324], ["O", 0.8695, 0.6466, 0.8001], ["P", 0.0145, 0.3436, 0.7637], ["P", 0.6281, 0.3421, 0.5313], ["O", 0.0072, 0.0337, 0.4406], ["O", 0.1158, 0.2565, 0.5588], ["P", 0.591, 0.7721, 0.7577], ["P", 0.8685, 0.4404, 0.568], ["P", 0.2474, 0.8675, 0.8699], ["O", 0.8651, 0.8732, 0.9901], ["O", 0.8253, 0.4005, 0.6618], ["P", 0.1047, 0.3977, 0.9362], ["O", 0.2244, 0.7914, 0.5518], ["P", 0.0392, 0.0035, 0.4834], ["P", 0.4601, 0.1415, 0.7713], ["O", 0.1074, 0.6495, 0.8112], ["O", 0.1436, 0.1376, 0.9905], ["O", 0.63, 0.6309, 0.9897], ["O", 0.0266, 0.8466, 0.6547], ["O", 0.9705, 0.498, 0.8475], ["O", 0.3973, 0.372, 0.4093], ["O", 0.2656, 0.937, 0.607], ["P", 0.6431, 0.1445, 0.9388], ["O", 0.8338, 0.7499, 0.5169], ["O", 0.0081, 0.5601, 0.4303], ["O", 0.3735, 0.2625, 0.7721], ["O", 0.2076, 0.1122, 0.7849], ["O", 0.1475, 0.7756, 0.8957], ["P", 0.0257, 0.2315, 0.5889], ["P", 0.6421, 0.5689, 0.5823], ["O", 0.0152, 0.4793, 0.7766], ["O", 0.3021, 0.787, 0.8408], ["P", 0.8917, 0.0238, 0.5528], ["P", 0.6986, 0.7411, 0.5156], ["O", 0.184, 0.7111, 0.4282], ["P", 0.9857, 0.5861, 0.8078], ["O", 0.2994, 0.053, 0.4394], ["O", 0.0976, 0.939, 0.9479], ["O", 0.2771, 0.8552, 0.6823], ["O", 0.0181, 0.4958, 0.9172], ["O", 0.2601, 0.6513, 0.7186], ["O", 0.9765, 0.9259, 0.5661], ["Er", 0.284, 0.7067, 0.78], ["O", 0.7715, 0.5212, 0.5946], ["O", 0.5947, 0.1054, 0.9022], ["O", 0.1744, 0.0663, 0.714], ["O", 0.6616, 0.7373, 0.426], ["O", 0.3787, 0.1471, 0.501], ["P", 0.4843, 0.73, 0.6303], ["O", 0.9425, 0.5253, 0.5449], ["O", 0.6216, 0.8502, 0.5075]]}, "structure_after_r2scan": {"lattice_angstrom": [[10.88, 0.0, 0.0], [0.0, 10.88, 0.0], [0.0, 0.0, 34.737]], "sites_fractional": [["Si", 0.8855, 0.0021, 0.4074], ["Si", 0.2414, 0.3713, 0.4179], ["Si", 0.9496, 0.4938, 0.3895], ["Si", 0.2496, 0.7804, 0.3891], ["Si", 0.3956, 0.0155, 0.4082], ["Si", 0.7523, 0.287, 0.3857], ["Si", 0.4814, 0.4818, 0.3904], ["Si", 0.7342, 0.786, 0.3863], ["Si", 0.1177, 0.3858, 0.359], ["Si", 0.4226, 0.0706, 0.3457], ["Si", 0.1067, 0.8977, 0.3549], ["Si", 0.3684, 0.6313, 0.3558], ["Si", 0.6141, 0.3855, 0.3475], ["Si", 0.8641, 0.1303, 0.3546], ["Si", 0.5972, 0.9038, 0.3465], ["Si", 0.8541, 0.6395, 0.35], ["Si", 0.0049, 0.2478, 0.317], ["Si", 0.2474, 0.9918, 0.313], ["Si", 0.0034, 0.7556, 0.3143], ["Si", 0.2479, 0.5013, 0.3156], ["Si", 0.4989, 0.2442, 0.313], ["Si", 0.7503, 0.0039, 0.3118], ["Si", 0.4962, 0.7468, 0.3129], ["Si", 0.7476, 0.5033, 0.3108], ["Si", 0.125, 0.125, 0.2741], ["Si", 0.375, 0.375, 0.2741], ["Si", 0.125, 0.625, 0.2741], ["Si", 0.375, 0.875, 0.2741], ["Si", 0.625, 0.125, 0.2741], ["Si", 0.875, 0.375, 0.2741], ["Si", 0.625, 0.625, 0.2741], ["Si", 0.875, 0.875, 0.2741], ["Si", 0.0, 0.0, 0.2349], ["Si", 0.25, 0.25, 0.2349], ["Si", 0.0, 0.5, 0.2349], ["Si", 0.25, 0.75, 0.2349], ["Si", 0.5, 0.0, 0.2349], ["Si", 0.75, 0.25, 0.2349], ["Si", 0.5, 0.5, 0.2349], ["Si", 0.75, 0.75, 0.2349], ["Si", 0.125, 0.375, 0.1958], ["Si", 0.375, 0.125, 0.1958], ["Si", 0.125, 0.875, 0.1958], ["Si", 0.375, 0.625, 0.1958], ["Si", 0.625, 0.375, 0.1958], ["Si", 0.875, 0.125, 0.1958], ["Si", 0.625, 0.875, 0.1958], ["Si", 0.875, 0.625, 0.1958], ["Si", 0.0, 0.25, 0.1566], ["Si", 0.25, 0.0, 0.1566], ["Si", 0.0, 0.75, 0.1566], ["Si", 0.25, 0.5, 0.1566], ["Si", 0.5, 0.25, 0.1566], ["Si", 0.75, 0.0, 0.1566], ["Si", 0.5, 0.75, 0.1566], ["Si", 0.75, 0.5, 0.1566], ["Si", 0.125, 0.125, 0.1174], ["Si", 0.375, 0.375, 0.1174], ["Si", 0.125, 0.625, 0.1174], ["Si", 0.375, 0.875, 0.1174], ["Si", 0.625, 0.125, 0.1174], ["Si", 0.875, 0.375, 0.1174], ["Si", 0.625, 0.625, 0.1174], ["Si", 0.875, 0.875, 0.1174], ["Si", 0.9991, 0.0037, 0.0775], ["Si", 0.2525, 0.2478, 0.0812], ["Si", 0.0003, 0.5006, 0.0783], ["Si", 0.2492, 0.7497, 0.0765], ["Si", 0.5005, 0.9995, 0.0787], ["Si", 0.7519, 0.2507, 0.0767], ["Si", 0.4965, 0.5022, 0.0778], ["Si", 0.7501, 0.7503, 0.0788], ["Si", 0.1317, 0.373, 0.0432], ["Si", 0.3759, 0.1272, 0.0418], ["Si", 0.1233, 0.8775, 0.0381], ["Si", 0.3714, 0.6232, 0.0353], ["Si", 0.6235, 0.378, 0.0392], ["Si", 0.8807, 0.1318, 0.0353], ["Si", 0.6263, 0.8773, 0.0395], ["Si", 0.8744, 0.6246, 0.0391], ["Si", 0.0403, 0.2372, 0.0003], ["Si", 0.2351, 0.0255, 0.0026], ["Si", 0.9698, 0.775, 0.0019], ["Si", 0.2697, 0.4633, 0.0002], ["Si", 0.4803, 0.2679, 0.0027], ["Si", 0.7701, 0.9817, 0.001], ["Si", 0.5272, 0.7292, 0.0014], ["Si", 0.7265, 0.5247, 0.0019], ["P", 0.7742, 0.3801, 0.7016], ["O", 0.682, 0.2791, 0.7196], ["O", 0.4754, 0.794, 0.9598], ["O", 0.5434, 0.8548, 0.6329], ["O", 0.398, 0.9367, 0.553], ["P", 0.568, 0.6543, 0.4479], ["O", 0.708, 0.0347, 0.9614], ["O", 0.3725, 0.7485, 0.5941], ["P", 0.6061, 0.5304, 0.7446], ["O", 0.1823, 0.4876, 0.9617], ["P", 0.536, 0.2881, 0.7173], ["O", 0.5835, 0.7318, 0.8032], ["P", 0.3564, 0.8541, 0.9463], ["O", 0.1688, 0.6808, 0.6505], ["O", 0.3276, 0.0725, 0.7477], ["O", 0.9017, 0.3494, 0.7196], ["O", 0.0846, 0.3199, 0.7595], ["O", 0.0286, 0.7162, 0.9604], ["O", 0.6603, 0.2301, 0.4207], ["O", 0.8532, 0.3852, 0.4039], ["P", 0.1223, 0.6075, 0.4487], ["O", 0.6284, 0.6884, 0.5562], ["Er", 0.0174, 0.7365, 0.5408], ["P", 0.7312, 0.3884, 0.9303], ["O", 0.9216, 0.3634, 0.5978], ["O", 0.9194, 0.072, 0.5078], ["O", 0.8834, 0.6303, 0.9025], ["O", 0.642, 0.6337, 0.4871], ["O", 0.4212, 0.819, 0.76], ["O", 0.174, 0.8993, 0.7633], ["O", 0.6029, 0.4189, 0.9247], ["O", 0.5411, 0.1868, 0.968], ["O", 0.7503, 0.2472, 0.9429], ["O", 0.2188, 0.2746, 0.4542], ["O", 0.7329, 0.5003, 0.7258], ["P", 0.6452, 0.1089, 0.4439], ["O", 0.1271, 0.2966, 0.8319], ["O", 0.3941, 0.6919, 0.6631], ["P", 0.2597, 0.7335, 0.681], ["O", 0.1412, 0.0931, 0.4902], ["O", 0.5723, 0.2346, 0.556], ["O", 0.5031, 0.2215, 0.7561], ["O", 0.183, 0.9932, 0.8682], ["O", 0.555, 0.5751, 0.8571], ["O", 0.3998, 0.591, 0.7996], ["O", 0.8904, 0.1533, 0.5747], ["P", 0.1144, 0.8068, 0.9392], ["O", 0.3356, 0.9747, 0.9684], ["O", 0.7399, 0.0085, 0.5512], ["O", 0.2168, 0.5033, 0.4395], ["O", 0.0467, 0.1813, 0.626], ["P", 0.157, 0.2521, 0.794], ["O", 0.5151, 0.4336, 0.7262], ["O", 0.6498, 0.8783, 0.7492], ["O", 0.5535, 0.6225, 0.6191], ["O", 0.3588, 0.8725, 0.4054], ["O", 0.8707, 0.2684, 0.7885], ["P", 0.5254, 0.6041, 0.8176], ["O", 0.3543, 0.8698, 0.9029], ["O", 0.3786, 0.3676, 0.988], ["O", 0.2121, 0.2977, 0.9194], ["O", 0.5684, 0.6587, 0.7335], ["P", 0.0182, 0.714, 0.6434], ["O", 0.018, 0.3211, 0.9609], ["O", 0.1031, 0.6292, 0.4898], ["O", 0.5258, 0.04, 0.4317], ["O", 0.5581, 0.4671, 0.5664], ["O", 0.0413, 0.88, 0.4891], ["P", 0.1853, 0.0277, 0.7501], ["P", 0.2612, 0.1484, 0.4713], ["Er", 0.1285, 0.0028, 0.6527], ["O", 0.5728, 0.5258, 0.427], ["Er", 0.5491, 0.0442, 0.5349], ["O", 0.2488, 0.7648, 0.9578], ["O", 0.4738, 0.2485, 0.6828], ["O", 0.4435, 0.7007, 0.4525], ["P", 0.2979, 0.8663, 0.5737], ["O", 0.8601, 0.8558, 0.4018], ["O", 0.8277, 0.4013, 0.8965], ["P", 0.9219, 0.5123, 0.8874], ["O", 0.944, 0.6332, 0.6678], ["O", 0.6394, 0.1329, 0.4856], ["O", 0.7621, 0.3677, 0.5459], ["O", 0.795, 0.46, 0.9646], ["O", 0.4283, 0.1031, 0.8144], ["O", 0.0106, 0.6948, 0.5999], ["O", 0.6132, 0.5103, 0.788], ["O", 0.7532, 0.0264, 0.4324], ["O", 0.8558, 0.6793, 0.8057], ["P", 0.942, 0.351, 0.7648], ["P", 0.6097, 0.3488, 0.534], ["O", 0.989, 0.0433, 0.44], ["O", 0.0899, 0.2625, 0.5568], ["P", 0.5557, 0.7947, 0.7623], ["P", 0.8532, 0.4495, 0.569], ["P", 0.233, 0.8706, 0.8707], ["O", 0.8637, 0.8716, 0.9884], ["O", 0.7655, 0.3907, 0.6604], ["P", 0.1228, 0.3827, 0.9348], ["O", 0.2079, 0.8013, 0.5483], ["P", 0.0224, 0.0116, 0.4826], ["P", 0.3922, 0.1585, 0.7785], ["O", 0.0897, 0.6275, 0.8037], ["O", 0.144, 0.1352, 0.9892], ["O", 0.6295, 0.6301, 0.9871], ["O", 0.012, 0.8534, 0.6519], ["O", 0.9455, 0.4972, 0.8437], ["O", 0.3872, 0.3744, 0.4072], ["O", 0.2413, 0.9438, 0.605], ["P", 0.6442, 0.1434, 0.9392], ["O", 0.8164, 0.7503, 0.5181], ["O", 0.9999, 0.5637, 0.4291], ["O", 0.2962, 0.2714, 0.7802], ["O", 0.1345, 0.1114, 0.785], ["O", 0.1371, 0.7766, 0.8962], ["P", 0.0061, 0.2375, 0.5887], ["P", 0.6249, 0.5759, 0.5839], ["O", 0.9381, 0.4906, 0.7728], ["O", 0.2793, 0.7915, 0.8395], ["P", 0.8748, 0.0306, 0.5521], ["P", 0.681, 0.7448, 0.5159], ["O", 0.1706, 0.72, 0.426], ["P", 0.9567, 0.5924, 0.8068], ["O", 0.282, 0.0708, 0.4343], ["O", 0.0928, 0.9359, 0.9492], ["O", 0.2576, 0.8711, 0.6813], ["O", 0.0474, 0.462, 0.9053], ["O", 0.2508, 0.667, 0.7184], ["O", 0.9589, 0.9304, 0.5641], ["Er", 0.2544, 0.7192, 0.78], ["O", 0.7582, 0.5364, 0.5946], ["O", 0.6029, 0.1132, 0.9009], ["O", 0.1268, 0.0674, 0.7132], ["O", 0.6619, 0.7348, 0.4248], ["O", 0.3666, 0.149, 0.4976], ["P", 0.4664, 0.7473, 0.6282], ["O", 0.9298, 0.5307, 0.5453], ["O", 0.6061, 0.8552, 0.5071]]}, "definitions": "The barrier for holes is the channel's valence edge less the insulator's, and that for electrons is the insulator's conduction edge less the channel's. By our own rule, the glass's valence edge passes over one filled level for every 20 anions, which in oxides usually puts it 0.2 to 0.7 eV under the highest, and with nitrogen can put it further. Its conduction edge passes over up to as many empty levels that are spread over fewer than ten atoms.", "notes_on_the_results": {"why_null": "Most of this design's stacks have no gap, so charge can cross their interfaces and pin the line-up. The mean barriers are left null, as are those of each stack with no gap."}, "run_times": ["r²SCAN and HSE06 on the channel's crystal in our DFT code (8 atoms): 26 s on 16 vCPUs (Intel Xeon).", "melt, quench and vibrations of the glass with PET-MAD, 6 runs (109 atoms): 1,212 to 2,873 s each on 4 vCPUs (AMD EPYC, Intel Xeon).", "r²SCAN relaxation of the glass in our DFT code, 6 runs (109 atoms): 379 to 1,622 s each on 16 vCPUs (AMD EPYC, Intel Xeon).", "levels of the glass in our DFT code, once with HSE06 and twice with dielectric-dependent PBE0, 6 runs (109 atoms): 255 to 710 s each on 16 vCPUs (AMD EPYC, Intel Xeon).", "melt and quench of the insulator on the channel with PET-MAD, 10 runs (226 atoms): 521 to 1,642 s each on 16 vCPUs (AMD EPYC, Intel Xeon).", "r²SCAN relaxation of the stack in our DFT code, 10 runs (226 atoms): 182 to 463 s each on 16 vCPUs (AMD EPYC, Intel Xeon)."]}